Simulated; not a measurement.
{"formula": "Na5OsO6", "space_group": "C2/m", "property": "Bader charges", "method": {"name": "r²SCAN, with Bader's analysis of the density", "program": "our DFT code", "known_error": "In our tests on over 100 crystals, our DFT code's and VASP's mean charges of an element differed by 0.01 e in the median, and by about 0.3 e at most, in perchlorates, where our DFT code's match a calculation with all the electrons."}, "notes": ["Sites are numbered by element in the order of the structure's list, and are given only where an element's atoms differ by 0.05 e or more.", "A Bader charge is not an oxidation state: in a salt it's usually smaller, and in an alloy it also counts how the atoms share the space.", "Our own script averages the atoms' charges, and gives any maximum of the density on a bond between two like atoms of a non-metal or metalloid to those atoms.", "The values leave out spin–orbit coupling.", "The remaining notes are on the crystal's structure and ground state.", "The magnetic orders were compared without spin–orbit coupling, which is strong on Os, and can change which is lowest.", "r²SCAN can choose the wrong magnetic order, or give one to a crystal that really has none."], "caution": "The crystal's structure or ground state is in some doubt; see the notes after the results.", "structure": {"cell": {"a": 5.637, "b": 9.681, "c": 5.546, "beta": 110.55}, "sites": [["Na", "2a", 0, 0, 0], ["Na", "4g", 0, 0.3234, 0], ["Na", "4h", 0, 0.1676, 0.5], ["Os", "2d", 0, 0.5, 0.5], ["O", "4i", 0.2998, 0, 0.7033], ["O", "8j", 0.2116, 0.3595, 0.717]], "relaxed_in": "r²SCAN", "starting_structure": "a calculated one from the Materials Project"}, "values": {"mean_charges_e": {"Na": 0.87, "Os": 2.74, "O": -1.18}, "charges_of_unlike_sites_e": {"O1": -1.12, "O2": -1.21}, "mean_basin_volumes_Å3": {"Na": 7.9, "Os": 9.6, "O": 15.4}}, "ground_state": {"method": "r²SCAN", "program": "our DFT code", "energy_above_hull_meV_per_atom": 0, "magnetic_order": "antiferromagnetic"}, "notes_on_the_results": {"notes": ["The remaining notes are on the crystal's structure and ground state.", "Without a U, the gap in r²SCAN of a compound with moments on an open d shell can be several times too narrow."]}, "run_times": {"this_property": ["Our DFT code, r²SCAN single point with Bader charges (24 atoms, 300 k-points, spin-polarised): 63 s on 16 vCPUs (AMD EPYC)."]}}